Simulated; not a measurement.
{"material": "amorphous SiO₂/largely crystalline HfO₂ with an oxide layer of 50% Ce and 50% Sr", "family": "dipole layers between amorphous silica and largely crystalline hafnia", "design": {"dopant": "Sr", "codopant": "Ce", "share": 50}, "added_cations_1e14_per_cm2": {"Ce": 3.63, "Sr": 3.63}, "method": "Learned potentials made this structure. NEP89 quenched the two films, and PET-MAD relaxed them, and then, with every mass set to 25 u, melted the middle of the stack at 5000 K, held it at 3200 K for 4.5 ps, cooled it to 1400 K in 9 ps and then to 100 K, and relaxed it. r²SCAN at 500 eV (PAW, Γ point, dipole correction) then relaxed it for up to 12 steps, towards 0.12 eV/Å. Atoms tagged 0 stayed where the potentials put them, and those tagged 2 moved as one body. The undoped stacks' and crystalline oxides' values were calculated beforehand in the DFT code, with the same PAW files. A threshold shift is the vacuum step of a blank, which is the same stack with a layer of HfO₂, less this stack's.", "check_against_measurements": "This method missed its check: for six elements, differences between mean shifts were 0.32 V off, where 0.25 was allowed and predicting no change gives 0.44. That supports a large change's direction, and not its size. The other quantities are unchecked. No measured shift was compared for Ce. Measured with Sr alone, in other stacks: the most negative of five caps of unknown dose (Kirsch et al., Applied Physics Letters, 2008), whose shifts were 0.25 to 0.6 V in size (Sivasubramani et al., VLSI Symposium 2007).", "limits": "There is no silicon channel, gate metal or fixed charge, and the layer was put at the interface by hand. The potentials have no explicit long-range electrostatics. PET-MAD's energies favour large dipoles more than r²SCAN's do, so it probably exaggerates differences between layers. The slab's free faces can set its gap. The melt's height is fixed by an assumed volume for each oxide, which the added thickness mostly repeats.", "note": "This is one small glass. Its step scatters from glass to glass by 0.6 to 1.2 V, depending on the layer, so only the mean of many is a prediction. A state's shares are as the DFT code divides it among the atoms, and another division would give other shares.", "zero_of_the_shifts": "The blank only adds HfO₂ to HfO₂, which should shift nothing, yet its vacuum step lies 0.26 ± 0.05 V from that of the stack with no layer, for an unknown cause. So the zero of these shifts is unsure by about that much, and those from the blank were mostly more negative than the measured ones.", "threshold_shift_of_all_cells_V": {"mean": -0.709, "standard_error": 0.071, "cells": 123, "mean_from_the_stack_with_no_layer": -0.44}, "r2SCAN": {"vacuum_step_hafnia_less_silica_eV": -0.534, "slab_gap_eV": 1.528, "highest_filled_state_shares": {"O": 0.87, "Si": 0.02, "Hf": 0.0, "Ce": 0.11, "Sr": 0.0}, "lowest_empty_state_shares": {"O": 0.03, "Si": 0.0, "Hf": 0.0, "Ce": 0.97, "Sr": 0.0}, "threshold_shift_V": -0.013, "largest_force_left_eV_per_angstrom": 0.105, "dopants": {"Ce": {"effective_coordination_number": 4.72, "oxygen_bond_angstrom": 2.188, "share_of_its_oxygens_on_Si": 0.44, "share_of_its_oxygens_on_Hf": 0.5}, "Sr": {"effective_coordination_number": 5.4, "oxygen_bond_angstrom": 2.548, "share_of_its_oxygens_on_Si": 0.6, "share_of_its_oxygens_on_Hf": 0.65}}, "Si_O_Si_bridges": 38, "oxygens_on_one_Si": 19, "O_O_bonds": 0}, "structure_from_the_learned_potentials": {"cell_angstrom": [10.5, 10.5, 29.0], "elements": "O O Si Si O O O O O Si O O O Si Si Si O O Si O Si O O Si O Si O Si O O O O O O O Si Si O Si O Si Si Si O O O Si Si O Si O O O O Si O O Si O O O O O O Si O O O O O Si O Hf O O O O Hf Hf Hf O O O O O Hf O Hf O Hf O O O O Hf Hf O O Hf O O O Hf Hf Hf O O O O Hf O O Hf O O Hf Hf O O O O O O O O Hf O Hf O O O O Hf O O O Hf Hf O Hf O O Hf O Ce O O O Sr O Sr O Sr O Ce O O Sr O Ce O O Ce O", "tags": "01011100010100111110101100111011011000000010000101000001101110110101001122121222111121212111222212121112122211222112112212211112111212212221121211111111111111111111", "positions_angstrom": [[4.548, 9.423, 6.078], [9.691, 3.255, 9.315], [1.286, 8.733, 8.687], [10.32, 4.593, 10.146], [6.332, 8.259, 11.867], [3.764, 1.924, 10.737], [8.358, 1.677, 8.248], [8.595, 7.397, 7.541], [8.01, 4.345, 7.353], [5.0, 5.607, 9.801], [7.079, 8.586, 5.588], [0.659, 1.591, 10.983], [4.397, 6.359, 8.465], [4.321, 5.8, 6.968], [1.89, 8.888, 11.638], [3.516, 10.024, 14.844], [8.465, 7.986, 10.032], [5.119, 9.997, 14.379], [9.21, 5.495, 12.832], [0.946, 1.65, 8.23], [9.367, 7.184, 8.938], [2.76, 8.645, 7.999], [5.949, 1.427, 9.499], [8.176, 3.588, 14.979], [8.089, 6.135, 5.362], [7.242, 4.876, 6.009], [6.5, 6.202, 10.114], [4.598, 2.432, 9.469], [10.198, 8.529, 15.126], [6.336, 0.711, 5.106], [3.999, 5.995, 10.976], [3.917, 3.533, 14.414], [6.229, 2.314, 7.145], [1.926, 7.318, 12.111], [3.203, 4.5, 16.67], [0.662, 1.818, 6.619], [0.393, 9.435, 6.012], [3.767, 2.085, 8.08], [6.037, 2.273, 5.548], [2.039, 2.406, 6.043], [8.977, 3.139, 7.817], [6.831, 1.205, 8.146], [0.79, 2.375, 9.667], [0.237, 0.528, 5.713], [6.647, 10.227, 7.525], [4.456, 2.57, 5.407], [3.451, 2.866, 6.662], [7.31, 7.303, 11.019], [1.895, 8.942, 5.57], [2.691, 4.36, 15.141], [9.952, 2.892, 6.534], [6.951, 3.549, 5.036], [3.434, 4.455, 6.945], [9.718, 8.455, 5.419], [8.378, 7.651, 5.954], [5.073, 3.989, 9.507], [1.314, 3.976, 9.841], [3.227, 8.516, 6.425], [8.236, 6.6, 12.177], [9.985, 4.592, 11.699], [2.985, 0.628, 13.763], [3.613, 6.975, 6.098], [5.671, 2.164, 13.043], [5.581, 4.919, 12.948], [6.135, 9.835, 6.028], [9.38, 5.638, 9.403], [0.512, 7.299, 8.864], [2.503, 5.892, 14.561], [0.296, 9.447, 7.625], [5.799, 5.492, 6.402], [5.431, 3.597, 13.784], [1.381, 9.335, 10.158], [1.52, 0.194, 22.434], [5.355, 8.948, 21.955], [0.705, 4.421, 17.958], [0.152, 0.198, 23.907], [3.659, 8.792, 18.58], [9.357, 1.944, 23.534], [1.519, 7.194, 22.433], [9.357, 8.942, 23.537], [8.137, 10.442, 16.55], [10.281, 6.181, 13.756], [0.878, 9.403, 12.801], [1.426, 1.953, 18.183], [5.4, 7.197, 23.913], [5.078, 5.353, 19.865], [8.212, 0.194, 23.962], [2.702, 3.727, 18.49], [2.632, 1.944, 22.15], [0.163, 5.296, 19.743], [9.352, 0.265, 20.041], [3.494, 0.043, 16.386], [0.152, 7.197, 23.908], [8.212, 3.694, 23.961], [4.104, 8.942, 23.538], [6.768, 7.194, 22.439], [7.663, 7.176, 16.134], [0.105, 5.45, 21.95], [10.051, 9.799, 16.546], [7.88, 1.944, 22.151], [9.317, 1.905, 18.083], [4.02, 0.34, 19.986], [0.027, 2.739, 16.497], [1.52, 3.694, 22.433], [5.155, 9.119, 19.823], [8.211, 7.193, 23.964], [5.4, 0.196, 23.912], [7.881, 5.445, 22.15], [1.397, 0.206, 20.253], [2.782, 0.204, 18.316], [7.882, 8.943, 22.151], [5.4, 3.696, 23.913], [4.104, 5.443, 23.539], [8.918, 5.883, 18.981], [0.477, 0.873, 15.871], [4.105, 1.943, 23.54], [7.884, 0.223, 18.6], [6.068, 7.235, 20.18], [0.105, 8.948, 21.95], [5.354, 5.449, 21.956], [4.037, 3.582, 20.08], [0.152, 3.695, 23.906], [2.959, 3.695, 23.961], [8.754, 4.112, 16.423], [1.414, 3.66, 20.307], [5.21, 1.969, 19.805], [6.207, 5.308, 18.189], [6.769, 0.193, 22.44], [6.384, 9.291, 18.238], [6.526, 3.709, 20.316], [6.658, 1.882, 18.304], [2.96, 0.194, 23.962], [1.101, 7.622, 13.988], [0.105, 1.949, 21.948], [2.633, 8.944, 22.147], [6.565, 0.222, 20.318], [9.356, 5.444, 23.535], [6.768, 3.694, 22.439], [5.353, 1.949, 21.955], [0.072, 1.941, 19.795], [9.384, 3.607, 20.092], [2.959, 7.194, 23.96], [0.167, 9.102, 19.774], [2.632, 5.444, 22.149], [7.904, 3.842, 18.545], [3.972, 2.031, 18.095], [5.182, 7.169, 14.62], [0.877, 7.208, 20.174], [3.628, 7.007, 16.763], [1.339, 3.459, 15.106], [5.63, 1.292, 16.15], [1.066, 9.528, 17.963], [7.251, 8.495, 14.262], [6.53, 3.383, 15.079], [4.634, 0.532, 12.189], [3.383, 5.713, 18.952], [2.754, 8.58, 14.831], [0.67, 1.386, 13.372], [9.149, 8.868, 18.408], [7.489, 7.27, 18.003], [8.285, 4.522, 13.688], [3.465, 9.307, 11.721], [4.351, 6.795, 12.903], [9.178, 2.339, 14.826]]}, "structure_after_r2SCAN": {"cell_angstrom": [10.5, 10.5, 29.0], "elements": "O O Si Si O O O O O Si O O O Si Si Si O O Si O Si O O Si O Si O Si O O O O O O O Si Si O Si O Si Si Si O O O Si Si O Si O O O O Si O O Si O O O O O O Si O O O O O Si O Hf O O O O Hf Hf Hf O O O O O Hf O Hf O Hf O O O O Hf Hf O O Hf O O O Hf Hf Hf O O O O Hf O O Hf O O Hf Hf O O O O O O O O Hf O Hf O O O O Hf O O O Hf Hf O Hf O O Hf O Ce O O O Sr O Sr O Sr O Ce O O Sr O Ce O O Ce O", "tags": "01011100010100111110101100111011011000000010000101000001101110110101001122121222111121212111222212121112122211222112112212211112111212212221121211111111111111111111", "positions_angstrom": [[4.548, 9.423, 6.078], [9.692, 3.26, 9.321], [1.286, 8.733, 8.687], [10.354, 4.622, 10.103], [6.381, 8.266, 11.868], [3.781, 2.015, 10.742], [8.358, 1.677, 8.248], [8.595, 7.397, 7.541], [8.01, 4.345, 7.353], [5.016, 5.625, 9.806], [7.079, 8.586, 5.588], [0.693, 1.64, 10.983], [4.397, 6.359, 8.465], [4.321, 5.8, 6.968], [1.972, 8.995, 11.613], [3.627, 10.138, 14.84], [8.483, 8.015, 10.013], [5.214, 10.118, 14.329], [9.321, 5.572, 12.798], [0.946, 1.65, 8.23], [9.369, 7.191, 8.933], [2.76, 8.645, 7.999], [5.946, 1.445, 9.492], [8.301, 3.675, 14.964], [8.089, 6.135, 5.362], [7.242, 4.876, 6.009], [6.522, 6.233, 10.083], [4.611, 2.471, 9.454], [10.317, 8.694, 15.084], [6.336, 0.711, 5.106], [4.049, 5.968, 11.012], [4.036, 3.671, 14.372], [6.229, 2.314, 7.145], [2.029, 7.434, 12.106], [3.324, 4.636, 16.634], [0.662, 1.818, 6.619], [0.393, 9.435, 6.012], [3.767, 2.085, 8.08], [6.037, 2.273, 5.548], [2.039, 2.406, 6.043], [8.977, 3.139, 7.817], [6.831, 1.205, 8.146], [0.802, 2.396, 9.652], [0.237, 0.528, 5.713], [6.647, 10.227, 7.525], [4.456, 2.57, 5.407], [3.451, 2.866, 6.662], [7.341, 7.312, 11.001], [1.895, 8.942, 5.57], [2.81, 4.487, 15.108], [9.952, 2.892, 6.534], [6.951, 3.549, 5.036], [3.434, 4.455, 6.945], [9.718, 8.455, 5.419], [8.378, 7.651, 5.954], [5.121, 4.013, 9.46], [1.332, 3.996, 9.748], [3.227, 8.516, 6.425], [8.308, 6.62, 12.121], [10.118, 4.679, 11.671], [3.077, 0.743, 13.764], [3.613, 6.975, 6.098], [5.804, 2.311, 12.994], [5.743, 5.071, 12.974], [6.135, 9.835, 6.028], [9.38, 5.636, 9.364], [0.512, 7.299, 8.864], [2.608, 6.019, 14.536], [0.296, 9.447, 7.625], [5.799, 5.492, 6.402], [5.563, 3.725, 13.771], [1.395, 9.37, 10.138], [1.661, 0.37, 22.41], [5.496, 9.124, 21.93], [0.83, 4.576, 17.932], [0.292, 0.374, 23.882], [3.786, 8.942, 18.578], [9.498, 2.12, 23.51], [1.66, 7.37, 22.408], [9.498, 9.119, 23.512], [8.27, 10.588, 16.546], [10.358, 6.325, 13.709], [0.975, 9.524, 12.781], [1.562, 2.117, 18.157], [5.541, 7.373, 23.888], [5.222, 5.522, 19.839], [8.353, 0.37, 23.938], [2.847, 3.876, 18.469], [2.773, 2.12, 22.126], [0.292, 5.466, 19.713], [9.502, 0.437, 20.031], [3.632, 0.167, 16.371], [0.293, 7.373, 23.883], [8.352, 3.871, 23.937], [4.245, 9.119, 23.513], [6.909, 7.37, 22.414], [7.908, 7.293, 16.103], [0.245, 5.626, 21.925], [10.175, 9.926, 16.531], [8.021, 2.121, 22.126], [9.45, 2.084, 18.087], [4.164, 0.504, 19.967], [0.165, 2.874, 16.493], [1.66, 3.87, 22.409], [5.292, 9.285, 19.8], [8.352, 7.37, 23.939], [5.541, 0.372, 23.887], [8.022, 5.621, 22.125], [1.548, 0.375, 20.22], [2.914, 0.353, 18.312], [8.023, 9.12, 22.126], [5.541, 3.872, 23.889], [4.245, 5.62, 23.515], [9.052, 6.042, 18.943], [0.606, 1.002, 15.879], [4.246, 2.119, 23.515], [8.032, 0.39, 18.602], [6.216, 7.403, 20.143], [0.246, 9.125, 21.926], [5.495, 5.625, 21.931], [4.178, 3.744, 20.053], [0.292, 3.872, 23.881], [3.1, 3.871, 23.937], [8.901, 4.234, 16.384], [1.558, 3.831, 20.276], [5.35, 2.135, 19.78], [6.343, 5.49, 18.157], [6.91, 0.369, 22.415], [6.506, 9.473, 18.21], [6.662, 3.883, 20.284], [6.804, 2.053, 18.282], [3.101, 0.37, 23.937], [1.202, 7.74, 13.972], [0.245, 2.125, 21.924], [2.774, 9.121, 22.122], [6.714, 0.392, 20.297], [9.497, 5.62, 23.511], [6.909, 3.871, 22.414], [5.494, 2.126, 21.931], [0.215, 2.118, 19.782], [9.525, 3.784, 20.082], [3.1, 7.37, 23.936], [0.31, 9.266, 19.751], [2.773, 5.621, 22.124], [8.045, 4.008, 18.522], [4.113, 2.176, 18.068], [5.299, 7.292, 14.664], [1.013, 7.376, 20.154], [3.778, 7.136, 16.74], [1.46, 3.583, 15.075], [5.795, 1.376, 16.155], [1.197, 9.676, 17.943], [7.372, 8.56, 14.24], [6.652, 3.489, 15.073], [4.685, 0.671, 12.207], [3.526, 5.866, 18.922], [2.867, 8.7, 14.813], [0.755, 1.498, 13.379], [9.272, 9.029, 18.416], [7.618, 7.441, 17.96], [8.427, 4.568, 13.648], [3.54, 9.439, 11.661], [4.466, 6.902, 12.909], [9.278, 2.406, 14.824]]}, "run_times": ["melt and quench of 2 cells with the learned potential PET-MAD, 64 runs (164 atoms): 2,319 to 6,924 s each on 4 vCPUs (AMD EPYC, Intel Xeon).", "r²SCAN relaxation, 128 runs (164 atoms): 512 to 8,379 s each on 16 vCPUs (AMD EPYC, Intel Xeon).", "HSE06 single point, 4 runs (164 atoms): 915 to 1,430 s each on 16 vCPUs (Intel Xeon)."]}